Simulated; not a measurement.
{"formula": "FeSb2O4", "space_group": "P4_2/mbc", "property": "magnetic ordering temperature, exchange couplings and magnons", "method": {"name": "r²SCAN+U (U = 2.5 eV on Fe) fit to collinear orders' energies, with a classical Monte Carlo", "program": "The DFT code and UppASD 6.0.2", "known_error": "On oxides and fluorides with a U it was mostly too low, and came within a quarter of the measured ordering temperature for 7 of 9 in our first test but only 1 of 11 in a second, where it gave 0.1 to 2 times the measured one, and it was far too high for a ferromagnetic iodide."}, "notes": ["The couplings are from the energies of collinear orders, with the relaxed crystal held. 11 runs were made, in cells of up to 56 atoms. The k-meshes have 12 to 24 points.", "The magnons are from linear spin-wave theory without anisotropy.", "The Curie–Weiss temperature is much rougher than an ordering temperature, and can have the wrong sign where couplings compete.", "A coupling's neighbours are the number of such pairs that an atom of its first site has, on average.", "With the same couplings, quantum spins S would have mean-field and Curie–Weiss temperatures (S + 1)/S times as large as these classical ones.", "With a U the couplings and magnons may still be too strong. Classical spins order too low, which can hide that in the temperature.", "The values leave out spin–orbit coupling.", "The remaining notes are on the crystal's structure and ground state.", "In our tests on oxides, the gap in r²SCAN with a U missed measured ones by 0.5 eV on average, and was about as often too wide as too narrow.", "r²SCAN+U can choose the wrong magnetic order, or give one to a crystal that really has none."], "values": {"neel_temperature_K": 30, "mean_field_temperature_K": 55, "curie_weiss_temperature_K": -70, "model_keeps_the_order": true, "magnon_bandwidth_meV": 7.0, "fastest_magnon_speed_km_per_s": 3.1, "slowest_magnon_speed_km_per_s": 2.4, "mean_spins_with_what_they_induce_μB": {"Fe": 4.0}, "chief_couplings": [{"pair": "Fe–Fe", "distance_Å": 2.96, "neighbours": 2, "spins": "opposed", "J_meV": -5.97}, {"pair": "Fe–Fe", "distance_Å": 5.92, "neighbours": 2, "spins": "parallel", "J_meV": -0.53}, {"pair": "Fe–Fe", "distance_Å": 6.15, "neighbours": 4, "spins": "parallel", "J_meV": -0.2}, {"pair": "Fe–Fe", "distance_Å": 6.82, "neighbours": 8, "spins": "opposed", "J_meV": -0.52}]}, "measured": ["The measured magnetic order is antiferromagnetic, in a mainly A-type pattern, by neutron diffraction, on a powder, at low temperature (Whitaker et al., Journal of Materials Chemistry, 2011).", "The measured Néel temperature is 45 K, by magnetometry and neutron diffraction, on a powder (Whitaker et al., Journal of Materials Chemistry, 2011).", "A real order can be non-collinear, or repeat over a longer distance than any of the few arrangements that are calculated.", "Measured: Néel temperature 46 K."], "structure": {"cell": {"a": 8.694, "c": 5.916}, "sites": [["Fe", "4d", 0, 0.5, 0.25], ["Sb", "8h", 0.1661, 0.1768, 0], ["O", "8g", 0.1793, 0.6793, 0.25], ["O", "8h", 0.1398, 0.3987, 0]], "relaxed_in": "r²SCAN+U (U = 2.5 eV on Fe)", "starting_structure": "a measured one from the Crystallography Open Database"}, "ground_state": {"method": "r²SCAN+U", "program": "dft", "energy_above_hull_meV_per_atom": 0, "magnetic_order": "antiferromagnetic"}, "notes_on_the_results": {"notes": ["They are fitted to E = −Σ J e·e over pairs of unit vectors, so a positive J favours parallel spins. There are 4 couplings, out to 6.8 Å, which take in those of longer bonds. The fit misses the energies by 0.04 meV per spin, where those energies span 16 meV per spin.", "All of one atom's couplings add up to: Fe +14.3 meV. In such a sum each counts as positive where it favours this order. In the model, parallel spins lie 16 meV per spin above this order, with the structure held.", "In the model this order is stable against every small turn, so no spiral, canting or other order lies lower."]}, "run_times": {"this_property": ["r²SCAN+U single point, 4 runs (28 atoms, 24 k-points, spin-polarised): 26 to 35 s each on 4 vCPUs (AMD EPYC), summing to 1.9 min.", "r²SCAN+U single point, 7 runs (56 atoms, spin-polarised): from 18 s (18 k-points) to 31 s (16 k-points) on 16 vCPUs (AMD EPYC), summing to 2.6 min.", "UppASD, classical Heisenberg Monte Carlo temperature scan with the model's ground state and spin waves (4 spins and 32 couplings per cell, supercells of some thousands of spins): 23 s on 16 vCPUs (Intel Xeon).", "Together these used 56 vCPU-minutes."]}}